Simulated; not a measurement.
{"formula": "Sc3MgPt4", "space_group": "P4/mmm", "property": "Bader charges", "method": {"name": "r²SCAN, with Bader's analysis of the density", "program": "our DFT code", "known_error": "In our tests on over 100 crystals, our DFT code's and VASP's mean charges of an element differed by 0.01 e in the median, and by about 0.3 e at most, in perchlorates, where our DFT code's match a calculation with all the electrons."}, "notes": ["A Bader charge is not an oxidation state: in a salt it's usually smaller, and in an alloy it also counts how the atoms share the space.", "Our own script averages the atoms' charges, and gives any maximum of the density on a bond between two like atoms of a non-metal or metalloid to those atoms.", "Electrons between the atoms, as in an electride, count as an atom's unless the density has a maximum there.", "The values leave out spin–orbit coupling."], "values": {"mean_charges_e": {"Sc": 1.68, "Mg": 1.62, "Pt": -1.67}, "mean_basin_volumes_Å3": {"Sc": 9.9, "Mg": 5.5, "Pt": 25.6}}, "structure": {"cell": {"a": 4.605, "c": 6.489}, "sites": [["Sc", "1a", 0, 0, 0], ["Sc", "1b", 0, 0, 0.5], ["Sc", "1c", 0.5, 0.5, 0], ["Mg", "1d", 0.5, 0.5, 0.5], ["Pt", "4i", 0, 0.5, 0.2489]], "relaxed_in": "r²SCAN", "starting_structure": "a calculated one from the Alexandria database"}, "ground_state": {"method": "r²SCAN", "program": "our DFT code", "energy_above_hull_meV_per_atom": 11, "magnetic_order": "none"}, "run_times": {"this_property": ["Our DFT code, r²SCAN single point with Bader charges (8 atoms, 640 k-points): 18 s on 4 vCPUs (AMD EPYC)."]}}